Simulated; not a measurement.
{"formula": "Y4ScS7", "space_group": "Cm", "property": "relaxed structure and formation energy", "method": {"name": "r²SCAN", "program": "dft", "known_error": "On compounds other than oxides and halides in our tests, it missed measured formation enthalpies by 0.06 eV per atom and volumes by 1.6% on average. Its competing phases and elements may have used any of our builds. Put on one zero, their energies agreed within 0.13 meV per atom in nine of ten, but about one magnetic run in fifty ended in another state."}, "notes": ["A learned potential took the relaxation's first steps, and DFT finished it. No distortion of lower symmetry was looked for, except any that an order of spins or orbitals brings, so the crystal may be unstable against one.", "The hull is built from a list of measured and predicted phases of these elements, in the same method. Most of those were relaxed by a learned potential and then loosely by DFT, which in a few left the potential's cell as it was.", "In our tests the cohesive energies of 22 transition metals missed by 0.4 eV per atom on average, and a compound carries its elements' errors in proportion.", "The states at the Fermi level are averaged over about 0.1 eV.", "A label such as Y1 counts that element's sites, in the structure's order.", "The formation energy is relative to hcp Y (ferromagnetic in r²SCAN, unlike the real metal; the moments lower that metal by about 40 meV per Y atom), hcp Sc (ferromagnetic in r²SCAN, unlike the real metal; the moments lower that metal by about 40 meV per Sc atom) and orthorhombic S₈.", "Our list of phases has no other structure of this formula, so none was compared."], "structure": {"cell": {"a": 12.637, "b": 3.774, "c": 11.493, "beta": 104.86}, "sites": [["Y", "2a", 0, 0, 0], ["Y", "2a", 0.113, 0, 0.4312], ["Y", "2a", 0.3025, 0, 0.1943], ["Y", "2a", 0.6985, 0, 0.8061], ["Sc", "2a", 0.8904, 0, 0.5804], ["S", "2a", 0.0372, 0, 0.7807], ["S", "2a", 0.2697, 0, 0.6483], ["S", "2a", 0.3393, 0, 0.9496], ["S", "2a", 0.4977, 0, 0.5102], ["S", "2a", 0.66, 0, 0.0546], ["S", "2a", 0.7462, 0, 0.3635], ["S", "2a", 0.9624, 0, 0.2188]], "relaxed_in": "r²SCAN", "before_relaxation": {"source": "a calculated one from the Alexandria database", "space_group": "Cm", "cell": {"a": 12.676, "b": 3.781, "c": 11.519, "beta": 104.8}, "sites": [["Y", "2a", 0, 0, 0], ["Y", "2a", 0.1128, 0, 0.4314], ["Y", "2a", 0.3022, 0, 0.195], ["Y", "2a", 0.6989, 0, 0.8065], ["Sc", "2a", 0.8901, 0, 0.5806], ["S", "2a", 0.0371, 0, 0.7802], ["S", "2a", 0.2697, 0, 0.649], ["S", "2a", 0.3391, 0, 0.9501], ["S", "2a", 0.4966, 0, 0.5096], ["S", "2a", 0.6603, 0, 0.0543], ["S", "2a", 0.7459, 0, 0.3633], ["S", "2a", 0.9622, 0, 0.2189]]}}, "values": {"formation_energy_eV_per_atom": -2.358, "energy_above_hull_meV_per_atom": 9, "cohesive_energy_eV_per_atom": 5.79, "band_gap_eV": 0.0, "states_at_fermi_level_per_eV_per_atom": 0.12, "unenhanced_sommerfeld_coefficient_mJ_per_K2_per_mol_of_atoms": 0.28, "density_g_per_cm3": 3.92, "volume_Å3_per_atom": 22.07, "magnetic_order": "none", "dimensions_of_bonding": 3, "is_polar": true, "nearest_neighbours_Å": {"Sc–S": 2.56, "Y–S": 2.68}, "neighbours": {"Y1 and Y2": "6 S at 2.68 to 2.77 Å [YS₆ octahedron, angles 84 to 96°]", "Y3": "7 S at 2.73 to 2.97 Å [1 more S at 3.83 Å]", "Y4": "8 S (7 at 2.74 to 3.02 and 1 at 3.68 Å) [1 more S at 4.36 Å]", "Sc": "6 S at 2.56 to 2.68 Å [ScS₆ octahedron, angles 88 to 94°]", "S1": "1 Sc at 2.56 Å and 3 Y (1 at 2.68 and 2 at 2.74 Å)", "S2": "2 Sc at 2.67 Å and 3 Y (1 at 2.76 and 2 at 2.91 Å)", "S3 and S5": "5 Y at 2.72 to 3.02 Å", "S4": "2 Sc at 2.57 Å and 3 Y (2 at 2.68 and 1 at 3.68 Å)", "S6": "1 Sc at 2.68 Å and 4 Y (2 at 2.77 and 2 at 2.92 Å)", "S7": "4 Y (2 at 2.68 and 2 at 2.73 Å)"}, "shortest_distances_of_other_pairs_Å": {"Y–Sc": 3.65, "Y–Y": 3.77, "Sc–Sc": 3.77}, "lowest_mixture_of_other_formulas": [{"formula": "Y2S3", "space_group": "Ia-3", "share_of_atoms": 0.583, "formation_energy_eV_per_atom": -2.408, "structure_is_by_analogy": true}, {"formula": "Y3S4", "space_group": "C2/m", "share_of_atoms": 0.233, "formation_energy_eV_per_atom": -2.388, "structure_is_by_analogy": true}, {"formula": "Sc5S6", "space_group": "C2/m", "share_of_atoms": 0.183, "formation_energy_eV_per_atom": -2.213, "structure_is_from": "Alexandria"}], "energy_above_that_mixture_meV_per_atom": 9}, "notes_on_the_results": {"notes": ["Through its 6 to 8 S, each Y shares faces with 0 to 2 Y, edges with 5 to 8 Y and 0 to 3 Sc, and corners with 2 to 6 Y and 1 to 2 Sc. Through its 6 S, Sc shares edges with 6 Y and 2 Sc, and corners with 7 Y.", "The Y₂S₃ in the mixture lies 9 meV per atom below a measured form, which is in space group P2_1/m (COD 4030479).", "The relaxed crystal is itself among the listed phases, one from Alexandria.", "No lower state came from starting with parallel spins.", "Its Fermi level lies about 1.1 eV above a gap of about 1.1 eV, with 1 electron between them for every 12 atoms."]}, "run_times": {"relaxation_and_ground_state": ["The learned potential PET-MAD, first guess at the structure, which DFT may not use (12 atoms): 14 s on 4 vCPUs (AMD EPYC).", "r²SCAN single point, 2 runs (12 atoms): 14 s (120 k-points, light settings) and 20 s (36 k-points, spin-polarised) on 4 vCPUs (AMD EPYC).", "r²SCAN single point, 3 runs (12 atoms): from 9 s (120 k-points, spin-polarised, light settings) to 15 s (400 k-points) on 16 vCPUs (AMD EPYC), summing to 35 s.", "r²SCAN relaxation (12 atoms, 150 k-points, 5 steps): 16 s on 16 vCPUs (AMD EPYC).", "r²SCAN single point with band energies (12 atoms, 192 k-points, bands at 262 k-points): 30 s on 16 vCPUs (AMD EPYC).", "Together these used 25 vCPU-minutes."]}}